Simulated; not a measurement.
{"formula": "Eu2PI", "space_group": "R-3m", "property": "surface energy and work function", "of": {"face": "(0 0 0 1)", "termination": "half a plane of I, with Eu at 2.26 Å beneath it as cut"}, "method": {"name": "r²SCAN+rVV10 on a slab", "program": "dft", "known_error": "In our r²SCAN tests on four faces of Fe and Ni, work functions were 0.25 to 1.0 eV too low, and Fe's mean surface energy matched measurement; other magnets' are untested."}, "notes": ["The slab was started in the crystal's magnetic order, and no other was tried at the face.", "The surface stress is rough: in our test on one face of a metal, it went from 0.8 to 1.9 N/m with the mesh and the thickness.", "The moments are sizes, for each element's outermost atoms, however deep those lie. Each is within a sphere whose radius is about 0.4 of its atom's shortest bond, so a change in that bond at the face changes the value by that alone.", "The cut leaves half of one plane on each side, and a face that ends in a whole plane can have very different values.", "The cut breaks 18.3 Eu–I (3.38 Å) bonds per nm², for the two new faces together.", "The slab is bare and stoichiometric. A learned potential (PET-OMat) chose its cut and starting positions, from which r²SCAN+rVV10 relaxed it. A reconstruction may have been missed, and no other thickness was tried.", "The values leave out spin–orbit coupling.", "The remaining notes are on the crystal's structure and ground state.", "r²SCAN can make the volume of a compound of divalent Eu 5% too small."], "caution": "The crystal's structure or ground state is in some doubt; see the notes after the results.", "values": {"surface_energy_J_per_m2": 0.56, "work_function_eV": 3.55, "tensile_surface_stress_averaged_over_directions_N_per_m": 0.0, "outer_atoms_move_out_from_slab_middle_A": {"I": -0.08}, "moment_within_spheres_of_topmost_atoms_μB": {"Eu": 6.79}, "their_moment_within_spheres_in_the_crystal_μB": {"Eu": 6.8}}, "structure": {"cell": {"a": 4.354, "c": 22.654}, "sites": [["Eu", "6c", 0, 0, 0.2666], ["P", "3a", 0, 0, 0], ["I", "3b", 0, 0, 0.5]], "relaxed_in": "r²SCAN+rVV10", "starting_structure": "a measured one from the Crystallography Open Database", "slab": {"atoms": 16, "thickness_A": 15.1, "surface_cell": {"a": 4.35, "b": 7.54, "gamma": 90.0}}}, "ground_state": {"method": "r²SCAN+rVV10", "program": "dft", "energy_above_hull_meV_per_atom": 0, "magnetic_order": "ferromagnetic", "kind_of_order_is_decided_in_this_method": false}, "notes_on_the_results": {"notes": ["The remaining notes are on the crystal's structure and ground state.", "Its volume ends 6% smaller than in the measured structure from which it began, which is beyond the usual error.", "The magnetic order is undecided, since the lowest states are too close to rank with confidence.", "r²SCAN puts europium's filled 4f states too high, which often closes a gap, and then makes its magnetic order unreliable. In that functional the crystal's electrons nearly fill whole bands, so the real one may well be a semiconductor.", "Spin–orbit coupling takes the ground state's density of states at the Fermi level from 0.41 to 0.97 per eV per atom. So large a change may come from a sharp peak, and is then unreliable.", "r²SCAN+rVV10 can choose the wrong magnetic order in a metal."]}, "run_times": {"this_property": ["The learned potential PET-OMat, first guess at the structure, which DFT may not use (4 atoms): 11 s on 4 vCPUs (AMD EPYC).", "The learned potential PET-OMat, screening and relaxations of candidate slabs, 3 runs (at most 96 atoms): from 32 s (1 face) to 1.8 min (13 faces) on 16 vCPUs (AMD EPYC), summing to 3.0 min.", "r²SCAN+rVV10 relaxation in a fixed cell, 4 runs (spin-polarised, cell with vacuum): from 49 s (16 atoms, 36 k-points, 4 steps) to 2.4 min (24 atoms, 25 k-points, 5 steps) on 16 vCPUs (AMD EPYC), summing to 6.0 min.", "r²SCAN+rVV10 single point, 8 runs (spin-polarised): from 48 s (4 atoms, 1,638 k-points) to 3.0 min (24 atoms, 49 k-points, cell with vacuum) on 16 vCPUs (AMD EPYC), summing to 11 min.", "Together these used 5.3 vCPU-hours.", "These runs were for 4 cuts of its faces together."]}}